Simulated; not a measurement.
{"formula": "GdAcO3", "space_group": "Pnma", "property": "magnetic ground state among collinear orders", "method": {"name": "r²SCAN", "program": "dft", "known_error": "On compounds whose moments are Gd's in our tests, it told rightly whether a magnet has a net moment or is an antiferromagnet in 74 of 88, and gave a net moment to 14 of the 68 antiferromagnets."}, "notes": ["The moments are spins alone, and a site's is that within a sphere whose radius is about 0.4 of its atom's shortest bond.", "The values with spin–orbit coupling rest on a further run, with no atom moved and the spins started along c. All the others leave it out.", "The gap in r²SCAN is typically 20 to 30% too narrow, by our tests."], "caution": "Some of these results are doubtful; see the notes after them.", "structure": {"cell": {"a": 6.252, "b": 8.724, "c": 6.063}, "sites": [["Gd", "4a", 0, 0, 0], ["Ac", "4c", 0.0491, 0.25, 0.4851], ["O", "4c", 0.4457, 0.25, 0.622], ["O", "8d", 0.1972, 0.5656, 0.696]], "relaxed_in": "r²SCAN", "starting_structure": "a calculated one from the Open Quantum Materials Database"}, "values": {"magnetic_order": "antiferromagnetic", "kind_of_order_is_decided_in_this_method": false, "net_moment_μB_per_formula_unit": 0.0, "site_moments_μB": {"Gd": [6.85, -6.85]}, "with_spin_orbit": {"sizes_of_spin_moments_μB": {"Gd": 6.81}}, "without_it_on_the_same_k_points": {"sizes_of_spin_moments_μB": {"Gd": 6.85}}, "list_of_orders": [{"order": "the ground state's order (spins opposed in all of the Gd–Gd pairs at 4.36 Å, none at 6.06 Å and none at 6.25 Å)", "energy_meV_per_magnetic_atom": -0.9}, {"order": "spins opposed in 5/6 of the Gd–Gd pairs at 4.36 Å, none at 6.06 Å and none at 6.25 Å", "energy_meV_per_magnetic_atom": -0.8}, {"order": "spins opposed in 2/3 of the Gd–Gd pairs at 4.36 Å, none at 6.06 Å and none at 6.25 Å", "energy_meV_per_magnetic_atom": -0.7}, {"order": "spins opposed in 2/3 of the Gd–Gd pairs at 4.36 Å, all at 6.06 Å and all at 6.25 Å", "energy_meV_per_magnetic_atom": -0.6}, {"order": "parallel spins", "energy_meV_per_magnetic_atom": 0}]}, "ground_state": {"method": "r²SCAN", "program": "dft", "energy_above_hull_meV_per_atom": 8}, "notes_on_the_results": {"notes": ["By their coarse meshes of k-points, the list's energies can be several meV off.", "The lowest orders that were compared lie within 1 meV per magnetic atom of each other, so in this method the crystal would order only below about 10 K, if at all, unless other pairs of spins couple more strongly.", "The magnetic order is undecided, since the lowest states are too close to rank with confidence. One of them has a net moment of 3.5 μB per formula unit, and the values are for another. Spins are opposed in all of the Gd–Gd pairs at 4.36 Å and in none at 6.06 Å. The spins form alternating (110) layers, 2.5 Å apart. The pairs that O bridges at over 140° are Gd–O–Gd at 4.35 Å (143°), all opposed.", "This is the lowest state found from 17 collinear starts. The list's distances and energies, per Gd, are from rougher runs with fewer k-points, on the structure relaxed from parallel spins. With the full k-points, and relaxed only where that promised a gain, this state lies 0.9 meV per Gd below parallel spins. Relaxing this order promised next to no gain, so its structure is the one to which the parallel start relaxed. The gap depends on the order: in r²SCAN and on the same k-points, another state, with a net moment of 3.5 μB per formula unit, has a gap that is 0.26 eV narrower. In the rougher runs, an opposed order at −0.8 meV per Gd has a gap in r²SCAN that is 0.33 eV wider than parallel spins'. The list leaves out further states, from −0.6 up."]}}